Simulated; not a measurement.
{"formula": "MnCo2Sn3", "space_group": "Cmmm", "property": "magnetic ground state among collinear orders", "method": {"name": "r²SCAN", "program": "dft", "known_error": "On metals of V to Ni other than oxides and halides in our tests, it told rightly whether a magnet has a net moment or is an antiferromagnet in 82 of 96, made strong magnets' net moments 14% too large on average, and gave moments to 13 of 22 that have no magnetic order. Its competing phases and elements may have used one too. Put on one zero, their energies agreed within 0.13 meV per atom in nine of ten, but about one magnetic run in fifty ended in another state."}, "notes": ["The moments are spins alone, and a site's is that within a sphere whose radius is about 0.4 of its atom's shortest bond.", "The values with spin–orbit coupling rest on a further run, with no atom moved and the spins started along c. All the others leave it out.", "r²SCAN puts the magnetic metals Cr, Fe and Co too low in energy beside many of their compounds, so one that has been made can seem unstable, most of all where that element is among its competing phases. r²SCAN puts grey tin, the reference for Sn, about 0.1 eV per atom too far below white tin, the metal (against the real difference in Mehl et al., arXiv:2010.07168). So a metal's formation energy can be about 0.1 eV too high for each Sn atom, as our fit to measured intermetallics also finds, with a wide scatter. That changes its energy above the hull only where elemental Sn is a competing phase.", "r²SCAN can give a metal moments that are too large, or that the real one lacks, and can choose the wrong order."], "caution": "Some of these results are doubtful; see the notes after them.", "structure": {"cell": {"a": 5.464, "b": 8.919, "c": 4.401}, "sites": [["Mn", "2a", 0, 0, 0], ["Co", "4e", 0.25, 0.25, 0], ["Sn", "2b", 0.5, 0, 0], ["Sn", "4j", 0, 0.1754, 0.5]], "relaxed_in": "r²SCAN", "starting_structure": "a calculated one from the Open Quantum Materials Database"}, "values": {"magnetic_order": "antiferromagnetic", "kind_of_order_is_decided_in_this_method": true, "net_moment_μB_per_formula_unit": 0.0, "site_moments_μB": {"Mn": [3.32, -3.32], "Co": [1.15, -1.15, 0.95, -0.95]}, "with_spin_orbit": {"sizes_of_spin_moments_μB": {"Mn": 3.32, "Co": {"from": 0.95, "to": 1.15}}}, "without_it_on_the_same_k_points": {"sizes_of_spin_moments_μB": {"Mn": 3.32, "Co": {"from": 0.96, "to": 1.14}}}, "list_of_orders": [{"order": "the ground state's order (spins opposed in all of the Mn–Mn pairs at 4.37 Å and half at 5.21 Å)", "energy_meV_per_magnetic_atom": -0.6}, {"order": "parallel spins", "energy_meV_per_magnetic_atom": 0}, {"order": "spins opposed in all of the Mn–Mn pairs at 4.37 Å and none at 5.21 Å", "energy_meV_per_magnetic_atom": 8.8}, {"order": "spins opposed in all of the Mn–Mn pairs at 4.37 Å and all at 5.21 Å", "energy_meV_per_magnetic_atom": 23}]}, "ground_state": {"method": "r²SCAN", "program": "dft", "energy_above_hull_meV_per_atom": 83}, "notes_on_the_results": {"notes": ["By their coarse meshes of k-points, the list's energies can be several meV off.", "Spins are opposed in 1/4 of the Co–Mn pairs at 2.62 Å and in half of the Co–Co pairs at 2.73 Å. The spins form (111) layers 1.6 Å apart, two up and two down.", "This is the lowest state found from 11 collinear starts. The list's distances and energies, per Mn or Co atom, are from rougher runs with fewer k-points, on the structure relaxed from parallel spins. With the two compared states relaxed and with the full k-points, this state lies 10.4 meV per Mn or Co atom below parallel spins. The list leaves out further states, from +27 up.", "By our own fit to the orders' energies, the couplings compete. So a non-collinear order, which this search leaves out, may be lower.", "In its magnetic order, a distortion strains the crystal by up to 0.2% and shifts atoms by up to 0.06 Å, which is averaged out in the structure that is given."]}}